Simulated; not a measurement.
{"material": "amorphous SiO₂/largely crystalline HfO₂ with an oxide layer of 75% Mg and 25% Ca", "family": "dipole layers between amorphous silica and largely crystalline hafnia", "design": {"dopant": "Mg", "codopant": "Ca", "share": 25}, "added_cations_1e14_per_cm2": {"Ca": 1.81, "Mg": 5.44}, "method": "Learned potentials made this structure. NEP89 quenched the two films, and PET-MAD relaxed them, and then, with every mass set to 25 u, melted the middle of the stack at 5000 K, held it at 3200 K for 4.5 ps, cooled it to 1400 K in 9 ps and then to 100 K, and relaxed it. r²SCAN at 500 eV (PAW, Γ point, dipole correction) then relaxed it for up to 12 steps, towards 0.12 eV/Å. Atoms tagged 0 stayed where the potentials put them, and those tagged 2 moved as one body. The undoped stacks' and crystalline oxides' values were calculated beforehand in the DFT code, with the same PAW files. A threshold shift is the vacuum step of a blank, which is the same stack with a layer of HfO₂, less this stack's.", "check_against_measurements": "This method missed its check: for six elements, differences between mean shifts were 0.32 V off, where 0.25 was allowed and predicting no change gives 0.44. That supports a large change's direction, and not its size. The other quantities are unchecked. No measured shift was compared for Ca.", "limits": "There is no silicon channel, gate metal or fixed charge, and the layer was put at the interface by hand. The potentials have no explicit long-range electrostatics. PET-MAD's energies favour large dipoles more than r²SCAN's do, so it probably exaggerates differences between layers. The slab's free faces can set its gap. The melt's height is fixed by an assumed volume for each oxide, which the added thickness mostly repeats.", "note": "This is one small glass. Its step scatters from glass to glass by 0.6 to 1.2 V, depending on the layer, so only the mean of many is a prediction. A state's shares are as the DFT code divides it among the atoms, and another division would give other shares.", "zero_of_the_shifts": "The blank only adds HfO₂ to HfO₂, which should shift nothing, yet its vacuum step lies 0.26 ± 0.05 V from that of the stack with no layer, for an unknown cause. So the zero of these shifts is unsure by about that much, and those from the blank were mostly more negative than the measured ones.", "threshold_shift_of_all_cells_V": {"mean": -0.391, "standard_error": 0.074, "cells": 128, "mean_from_the_stack_with_no_layer": -0.126}, "r2SCAN": {"vacuum_step_hafnia_less_silica_eV": 0.026, "slab_gap_eV": 3.943, "highest_filled_state_shares": {"Si": 0.0, "O": 0.95, "Hf": 0.05, "Mg": 0.0, "Ca": 0.0}, "lowest_empty_state_shares": {"Si": 0.2, "O": 0.67, "Hf": 0.03, "Mg": 0.06, "Ca": 0.04}, "threshold_shift_V": -1.892, "largest_force_left_eV_per_angstrom": 0.47, "dopants": {"Ca": {"effective_coordination_number": 4.06, "oxygen_bond_angstrom": 2.31, "share_of_its_oxygens_on_Si": 0.78, "share_of_its_oxygens_on_Hf": 0.33}, "Mg": {"effective_coordination_number": 4.35, "oxygen_bond_angstrom": 2.026, "share_of_its_oxygens_on_Si": 0.48, "share_of_its_oxygens_on_Hf": 0.68}}, "Si_O_Si_bridges": 40, "oxygens_on_one_Si": 16, "O_O_bonds": 0}, "structure_from_the_learned_potentials": {"cell_angstrom": [10.5, 10.5, 28.0], "elements": "Si O O O O Si O Si O O O O O O O O Si O O O O Si Si O Si Si Si Si O O O O O O O O O Si O O O Si Si O O O Si O Si Si Si Si O O Si O O O O O O O Si Si O O Si Si O Si O O O O O O O Hf O O O O O O Hf Hf Hf Hf Hf Hf Hf O O Hf Hf Hf Hf Hf Hf Hf Hf Hf Hf O O O O O Hf O O O Hf O O Hf O O O O O O O O O O O O O Hf O O Hf O O O O O Hf O O O O O O O Mg Ca Mg Ca O O O Mg Mg O O Mg Mg O", "tags": "0000011001100101111111111000100010000001101111100111010010010100111111102211121211121211122221211111122122122111212211122212221222112222111221121111111111111111", "positions_angstrom": [[9.438, 1.567, 7.284], [3.667, 6.087, 7.443], [10.252, 8.343, 5.663], [7.912, 2.169, 7.436], [0.241, 3.894, 8.565], [8.059, 8.391, 12.113], [5.38, 3.34, 14.205], [0.986, 3.529, 7.191], [6.335, 0.138, 7.198], [7.06, 5.666, 11.381], [3.871, 8.633, 17.176], [3.45, 8.221, 8.966], [4.907, 9.695, 5.306], [1.441, 2.102, 10.681], [9.073, 8.654, 8.162], [2.133, 4.359, 11.96], [1.001, 5.543, 12.11], [5.806, 2.428, 11.784], [1.602, 5.977, 9.259], [7.393, 8.583, 17.268], [4.852, 6.428, 9.702], [6.378, 5.7, 9.977], [1.539, 1.541, 17.035], [9.217, 7.423, 12.696], [0.187, 5.318, 9.395], [6.342, 1.71, 7.553], [2.511, 9.424, 8.376], [1.383, 8.343, 5.867], [0.343, 10.47, 13.509], [2.467, 2.821, 7.314], [5.47, 8.047, 7.246], [5.261, 2.635, 6.737], [8.353, 5.273, 14.197], [9.355, 0.16, 6.503], [1.267, 4.969, 6.517], [10.402, 2.577, 6.428], [9.43, 6.233, 8.903], [3.481, 10.419, 5.718], [10.253, 1.352, 8.678], [1.856, 10.301, 9.532], [6.138, 4.133, 9.578], [2.72, 5.62, 6.197], [4.867, 2.144, 13.237], [10.35, 5.076, 11.021], [5.844, 1.698, 9.131], [4.061, 8.511, 13.379], [2.645, 2.946, 11.358], [7.583, 8.795, 5.918], [6.082, 9.27, 6.383], [5.408, 2.824, 10.211], [5.42, 7.749, 13.808], [8.456, 7.476, 9.118], [2.229, 6.995, 5.433], [10.289, 0.052, 10.963], [9.071, 9.065, 6.574], [2.196, 9.582, 5.148], [7.032, 3.523, 16.855], [1.453, 8.596, 7.473], [3.56, 4.339, 5.53], [7.06, 6.66, 8.816], [3.37, 10.364, 7.358], [8.19, 8.251, 10.508], [4.518, 7.212, 8.255], [3.714, 2.834, 6.217], [9.471, 1.989, 12.647], [0.331, 5.643, 13.586], [9.67, 0.411, 12.448], [9.43, 6.458, 13.998], [3.32, 2.193, 12.625], [0.674, 0.887, 9.922], [3.809, 3.149, 10.241], [3.457, 1.497, 5.287], [0.318, 9.846, 20.826], [3.822, 2.072, 21.034], [0.31, 8.265, 17.33], [9.951, 5.346, 17.04], [5.576, 8.676, 19.151], [7.321, 0.599, 22.414], [4.297, 3.573, 16.939], [7.317, 9.845, 20.827], [7.022, 6.004, 16.733], [2.28, 0.851, 18.333], [2.196, 3.498, 19.242], [5.569, 7.006, 22.845], [9.086, 1.406, 16.742], [3.82, 0.598, 22.413], [3.735, 4.752, 18.59], [7.348, 10.038, 18.773], [5.502, 4.818, 15.66], [2.069, 8.437, 21.31], [9.07, 3.19, 21.33], [9.068, 4.564, 22.799], [2.071, 1.749, 22.85], [9.062, 7.201, 17.403], [5.57, 8.436, 21.31], [0.277, 9.786, 18.728], [5.59, 2.092, 17.547], [3.925, 9.851, 15.252], [5.597, 7.396, 17.512], [7.294, 4.736, 18.738], [3.868, 10.064, 18.676], [7.319, 5.856, 22.424], [3.819, 5.856, 22.424], [5.495, 5.942, 18.928], [9.069, 7.005, 22.845], [5.568, 9.81, 22.777], [9.518, 7.482, 15.243], [2.067, 4.564, 22.799], [5.57, 3.188, 21.331], [2.003, 5.798, 18.299], [6.623, 8.101, 12.776], [5.592, 0.703, 19.062], [0.319, 5.855, 22.423], [0.407, 0.303, 16.883], [3.817, 4.596, 20.845], [0.32, 0.599, 22.413], [8.964, 10.406, 15.466], [0.465, 2.677, 17.52], [7.111, 0.779, 16.991], [0.318, 4.597, 20.843], [5.569, 4.564, 22.798], [7.32, 4.598, 20.844], [2.018, 1.746, 15.528], [0.32, 2.074, 21.034], [9.072, 9.809, 22.778], [2.068, 7.005, 22.843], [9.092, 0.619, 18.705], [3.82, 7.32, 21.028], [0.318, 7.319, 21.026], [9.07, 8.435, 21.31], [9.096, 8.674, 19.18], [8.989, 3.553, 19.157], [2.071, 3.188, 21.33], [9.07, 1.748, 22.852], [7.319, 7.319, 21.027], [7.321, 2.074, 21.036], [5.598, 3.363, 19.183], [9.451, 2.71, 15.327], [0.388, 4.386, 18.632], [5.572, 1.748, 22.852], [2.07, 9.811, 22.778], [2.116, 8.815, 19.174], [4.379, 0.589, 16.809], [3.815, 9.844, 20.825], [8.558, 6.201, 19.001], [4.911, 0.715, 13.983], [8.711, 4.372, 15.882], [1.922, 8.888, 12.877], [2.934, 6.634, 10.337], [7.994, 3.879, 12.44], [5.691, 8.615, 15.238], [4.258, 6.052, 16.703], [5.372, 6.193, 14.183], [0.135, 9.342, 15.426], [7.229, 9.741, 15.615], [1.801, 6.922, 11.849], [8.362, 9.94, 12.536], [2.18, 7.557, 17.495], [0.403, 1.911, 14.28], [2.105, 9.146, 15.115]]}, "structure_after_r2SCAN": {"cell_angstrom": [10.5, 10.5, 28.0], "elements": "Si O O O O Si O Si O O O O O O O O Si O O O O Si Si O Si Si Si Si O O O O O O O O O Si O O O Si Si O O O Si O Si Si Si Si O O Si O O O O O O O Si Si O O Si Si O Si O O O O O O O Hf O O O O O O Hf Hf Hf Hf Hf Hf Hf O O Hf Hf Hf Hf Hf Hf Hf Hf Hf Hf O O O O O Hf O O O Hf O O Hf O O O O O O O O O O O O O Hf O O Hf O O O O O Hf O O O O O O O Mg Ca Mg Ca O O O Mg Mg O O Mg Mg O", "tags": "0000011001100101111111111000100010000001101111100111010010010100111111102211121211121211122221211111122122122111212211122212221222112222111221121111111111111111", "positions_angstrom": [[9.438, 1.567, 7.284], [3.667, 6.087, 7.443], [10.252, 8.343, 5.663], [7.912, 2.169, 7.436], [0.241, 3.894, 8.565], [7.803, 8.486, 11.888], [5.312, 3.495, 14.012], [0.986, 3.529, 7.191], [6.335, 0.138, 7.198], [7.115, 5.56, 11.222], [3.649, 8.957, 16.888], [3.45, 8.221, 8.966], [4.907, 9.695, 5.306], [1.411, 2.002, 10.752], [9.073, 8.654, 8.162], [1.949, 4.146, 12.222], [0.973, 5.482, 12.154], [5.828, 2.449, 11.692], [1.608, 6.002, 9.242], [7.085, 8.766, 16.853], [4.895, 6.474, 9.696], [6.38, 5.638, 9.853], [1.153, 1.844, 16.686], [9.052, 7.615, 12.454], [0.199, 5.328, 9.391], [6.342, 1.71, 7.553], [2.511, 9.424, 8.376], [1.383, 8.343, 5.867], [0.08, 10.539, 13.346], [2.467, 2.821, 7.314], [5.47, 8.047, 7.246], [5.261, 2.635, 6.737], [8.108, 5.557, 13.975], [9.355, 0.16, 6.503], [1.267, 4.969, 6.517], [10.402, 2.577, 6.428], [9.43, 6.233, 8.903], [3.481, 10.419, 5.718], [10.253, 1.352, 8.678], [1.852, 10.29, 9.53], [5.973, 4.126, 9.423], [2.72, 5.62, 6.197], [4.955, 2.171, 13.147], [10.383, 5.068, 11.002], [5.774, 1.686, 9.109], [3.77, 8.988, 13.024], [2.594, 2.854, 11.463], [7.583, 8.795, 5.918], [6.082, 9.27, 6.383], [5.322, 2.838, 10.157], [5.015, 8.029, 13.444], [8.38, 7.423, 9.013], [2.229, 6.995, 5.433], [10.21, -0.065, 10.851], [9.071, 9.065, 6.574], [2.196, 9.582, 5.148], [7.123, 3.416, 16.869], [1.453, 8.596, 7.473], [3.56, 4.339, 5.53], [7.067, 6.502, 8.615], [3.37, 10.364, 7.358], [7.864, 8.249, 10.298], [4.518, 7.212, 8.255], [3.714, 2.834, 6.217], [9.294, 2.015, 12.315], [0.153, 5.853, 13.512], [9.452, 0.43, 12.237], [9.226, 6.675, 13.787], [3.397, 2.037, 12.612], [0.646, 0.839, 9.916], [3.724, 3.19, 10.326], [3.457, 1.497, 5.287], [0.034, 10.172, 20.512], [3.539, 2.398, 20.72], [0.074, 8.631, 17.043], [9.564, 5.67, 16.832], [5.296, 8.959, 18.816], [7.038, 0.925, 22.101], [4.052, 3.896, 16.611], [7.033, 10.171, 20.514], [6.377, 5.918, 16.191], [1.838, 1.091, 18.002], [1.918, 3.751, 18.912], [5.285, 7.332, 22.532], [8.6, 1.729, 16.377], [3.537, 0.924, 22.099], [3.415, 5.046, 18.282], [7.033, 10.247, 18.403], [4.84, 5.204, 15.188], [1.786, 8.763, 20.996], [8.786, 3.516, 21.016], [8.784, 4.89, 22.486], [1.787, 2.075, 22.536], [8.818, 7.587, 17.1], [5.286, 8.762, 20.996], [0.019, 10.156, 18.395], [5.315, 2.348, 17.239], [3.61, 10.037, 15.075], [5.324, 7.613, 17.204], [6.974, 4.902, 18.459], [3.55, 10.379, 18.392], [7.035, 6.182, 22.111], [3.535, 6.182, 22.11], [5.108, 6.21, 18.59], [8.785, 7.331, 22.532], [5.284, 10.136, 22.463], [9.288, 7.756, 14.983], [1.784, 4.89, 22.485], [5.287, 3.514, 21.017], [1.666, 6.099, 18.028], [6.351, 8.198, 12.524], [5.281, 1.001, 18.754], [0.035, 6.181, 22.109], [-0.004, 0.657, 16.498], [3.534, 4.922, 20.531], [0.037, 0.925, 22.1], [8.548, 10.723, 15.077], [0.125, 3.031, 17.134], [6.679, 0.897, 16.644], [0.035, 4.923, 20.53], [5.285, 4.89, 22.485], [7.036, 4.924, 20.53], [1.698, 2.018, 15.195], [0.036, 2.4, 20.721], [8.789, 10.135, 22.464], [1.784, 7.331, 22.53], [8.733, 0.907, 18.314], [3.536, 7.646, 20.715], [0.035, 7.645, 20.713], [8.786, 8.761, 20.997], [8.823, 8.972, 18.845], [8.765, 3.974, 18.943], [1.788, 3.514, 21.016], [8.787, 2.074, 22.538], [7.035, 7.645, 20.714], [7.038, 2.4, 20.722], [5.255, 3.656, 18.861], [9.04, 3.012, 14.876], [0.128, 4.67, 18.33], [5.289, 2.075, 22.539], [1.787, 10.137, 22.465], [1.85, 9.122, 18.862], [3.963, 0.929, 16.52], [3.531, 10.17, 20.512], [7.787, 6.653, 18.474], [5.234, 0.817, 13.971], [8.321, 4.642, 15.675], [1.556, 8.831, 12.748], [2.971, 6.617, 10.342], [7.887, 3.84, 12.528], [5.334, 8.731, 14.929], [3.739, 6.45, 16.375], [4.662, 6.474, 13.623], [-0.224, 9.645, 15.17], [6.734, 10.199, 15.0], [1.905, 6.766, 11.886], [8.077, 10.053, 12.251], [1.937, 7.822, 17.1], [0.056, 2.076, 14.01], [1.829, 9.266, 14.941]]}, "run_times": ["melt and quench of 2 cells with the learned potential PET-MAD, 64 runs (160 atoms): 2,763 to 6,867 s each on 4 vCPUs (AMD EPYC).", "r²SCAN relaxation, 128 runs (160 atoms): 96 to 1,149 s each on 16 vCPUs (AMD EPYC, Intel Xeon).", "HSE06 single point, 4 runs (160 atoms): 396 to 776 s each on 16 vCPUs (AMD EPYC, Intel Xeon)."]}